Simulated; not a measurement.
{"formula": "P2Se", "space_group": "C2/m", "property": "spin–orbit splittings at the band edges", "method": {"name": "r²SCAN with spin–orbit coupling", "program": "dft", "known_error": "In our tests on 11 semiconductors with no atom heavier than tellurium, r²SCAN's split-off energies were typically 5% under the measured ones (in Carrier and Wei, arXiv:cond-mat/0403409), while its gaps are usually too narrow, and its spin splittings have had only one test against measurement (Sakano et al., arXiv:1205.3005)."}, "notes": ["The bands, and so the gap, were made self-consistent with spin–orbit coupling, with no atom moved.", "The crystal has an inversion, which with time reversal keeps every level twofold, so no band's spins are split.", "Coordinates of k are in the reciprocal axes of the conventional cell."], "caution": "The crystal's structure or ground state is in some doubt; see the notes after the results.", "values": {"r²SCAN_gap_without_the_coupling_eV": 0.61, "r²SCAN_gap_with_the_coupling_eV": 0.61, "valence_top_at": "zone-boundary point k = (1, 0, −0.5)", "conduction_bottom_at": "near k = (0.63, 0.38, −0.39)", "valence_spin_splitting_meV": 0, "valence_spin_splitting_coefficient_α_eV_Å": 0, "conduction_spin_splitting_meV": 0, "conduction_spin_splitting_coefficient_α_eV_Å": 0}, "structure": {"cell": {"a": 10.703, "b": 3.313, "c": 8.697, "beta": 95.6}, "sites": [["P", "4i", 0.0939, 0, 0.1853], ["P", "4i", 0.2795, 0, 0.0848], ["Se", "4i", 0.3602, 0, 0.6351]], "relaxed_in": "r²SCAN+rVV10", "starting_structure": "a calculated one from the Alexandria database"}, "ground_state": {"method": "r²SCAN+rVV10", "program": "dft", "energy_above_hull_meV_per_atom": 91, "magnetic_order": "none"}, "notes_on_the_results": {"notes": ["Without the coupling, neither edge is a threefold level that lies clear of the other bands, so no split-off energy is given.", "The remaining notes are on the crystal's structure and ground state.", "The crystal's relaxation began in space group P-1 with 6 atoms in the primitive cell, and ended within 0.03 Å of the higher symmetry of space group C2/m.", "At its size, the gap in r²SCAN+rVV10 is typically 20 to 40% too narrow, by our tests, and can be under half the real one."]}, "run_times": {"this_property": ["r²SCAN single point, 2 runs (6 atoms): 9 s (80 k-points) and 21 s (264 k-points) on 4 vCPUs (Intel Xeon).", "r²SCAN single point with band energies (6 atoms, 160 k-points, bands at 419 k-points): 15 s on 16 vCPUs (Intel Xeon).", "r²SCAN single point with band energies, 2 runs (6 atoms, 160 k-points): 14 s (bands at 68 k-points) and 14 s (bands at 30 k-points) on 4 vCPUs (Intel Xeon).", "r²SCAN+SOC single point with band energies (6 atoms, 112 k-points, with a search for the band edges over many further k-points): 18 s on 16 vCPUs (Intel Xeon).", "Together these used 13 vCPU-minutes."]}}